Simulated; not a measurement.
{"formula": "GdV2Al20", "space_group": "Fd-3m", "property": "surface energy and work function", "of": {"face": "(1 1 1)", "terminations": ["half a plane of Gd, with 3 Al at 0.57 Å beneath it as cut", "half a plane of Gd, with 3 Al at 0.69 Å beneath it as cut"]}, "method": {"name": "r²SCAN on a slab", "program": "dft", "known_error": "In our r²SCAN tests on four faces of Fe and Ni, work functions were 0.25 to 1.0 eV too low, and Fe's mean surface energy matched measurement; other magnets' are untested."}, "notes": ["The slab was started in the crystal's magnetic order, and no other was tried at the face.", "The surface stress is rough: in our test on one face of a metal, it went from 0.8 to 1.9 N/m with the mesh and the thickness.", "The moments are sizes, for each element's outermost atoms, however deep those lie. Each is within a sphere whose radius is about 0.4 of its atom's shortest bond, so a change in that bond at the face changes the value by that alone.", "The cut leaves half of one plane on each side, and a face that ends in a whole plane can have very different values.", "The cut breaks 33.4 Al–Al (2.68 to 3.08 Å), 12.2 Gd–Al (3.12 to 3.19 Å) and 3.3 V–Al (2.55 Å) bonds per nm², for the two new faces together.", "The slab's two sides differ, so its energy and stress are their means, and any pair of numbers is in the order of the terminations.", "The slab is bare and stoichiometric. A learned potential (PET-OMat, with Tb for Gd) chose its cut and starting positions, from which r²SCAN relaxed it, with its middle held. A reconstruction may have been missed, and no other thickness was tried.", "The remaining notes are on the crystal's structure and ground state.", "r²SCAN can choose the wrong magnetic order in a metal."], "caution": "The crystal's structure or ground state is in some doubt; see the notes after the results.", "structure": {"origin_choice": 2, "cell": {"a": 14.405}, "sites": [["Gd", "8a", 0.125, 0.125, 0.125], ["V", "16d", 0.5, 0.5, 0.5], ["Al", "16c", 0, 0, 0], ["Al", "48f", 0.4869, 0.125, 0.125], ["Al", "96g", 0.0588, 0.0588, 0.3257]], "relaxed_in": "r²SCAN", "starting_structure": "a calculated one from the Open Quantum Materials Database", "slab": {"atoms": 184, "thickness_A": 16.6, "surface_cell": {"a": 10.19, "b": 17.64, "gamma": 90.0}}}, "values": {"mean_surface_energy_J_per_m2": 1.1, "work_function_eV": [4.15, 4.04], "mean_tensile_surface_stress_averaged_over_directions_N_per_m": 2.4, "outer_atoms_move_out_from_slab_middle_A": [{"Gd": -0.22}, {"Gd": -0.32}], "moment_within_spheres_of_topmost_atoms_μB": [{"Gd": 7.16}, {"Gd": 7.16}], "their_moment_within_spheres_in_the_crystal_μB": [{"Gd": 7.06}, {"Gd": 7.06}]}, "ground_state": {"method": "r²SCAN", "program": "dft", "energy_above_hull_meV_per_atom": 0, "magnetic_order": "antiferromagnetic", "kind_of_order_is_decided_in_this_method": false}, "notes_on_the_results": {"notes": ["Another cut of this face gives 1.09 J/m², as the mean of its two sides.", "The remaining notes are on the crystal's structure and ground state.", "The magnetic order is undecided, since the lowest states are too close to rank with confidence."]}, "run_times": {"this_property": ["The learned potential PET-OMat, first guess at the structure, which DFT may not use (92 atoms): 11 s on 4 vCPUs (AMD EPYC).", "The learned potential PET-OMat, screening and relaxations of candidate slabs, 5 runs: from 8 s (at most 96 atoms) to 4.4 min (at most 200 atoms, 4 faces) on 16 vCPUs, summing to 9.5 min.", "r²SCAN relaxation in a fixed cell, 5 runs (184 atoms, 12 k-points, spin-polarised, cell with vacuum): from 9.7 min to 15 min (both of those: 5 steps) on 32 vCPUs (Intel Xeon), summing to 65 min.", "r²SCAN relaxation in a fixed cell, 2 runs (92 atoms, 16 k-points, spin-polarised, cell with vacuum, 5 steps): 4.3 to 5.8 min each on 16 vCPUs.", "r²SCAN single point, 5 runs (184 atoms, 24 k-points, spin-polarised, cell with vacuum): 11 to 20 min each on 32 vCPUs (Intel Xeon), summing to 76 min.", "r²SCAN single point, 5 runs (92 atoms, spin-polarised): from 2.8 min (180 k-points) to 11 min (36 k-points, cell with vacuum) on 16 vCPUs, summing to 30 min.", "Together these used 89 vCPU-hours.", "These runs were for 7 cuts of its faces together."]}}